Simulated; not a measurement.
{"formula": "Hg2OI", "space_group": "C2/c", "property": "phonon spectrum", "method": {"name": "harmonic phonons by finite displacements in r²SCAN+rVV10", "program": "The DFT code for the forces and phonopy 4.13 for the interpolation, with our own scripts for the force constants and sums", "known_error": "In our tests of r²SCAN on insulators without moments, the highest optical frequency at Γ, without any longitudinal shift, was typically 1.3% from the measured one (91 crystals) and the entropy at 298 K 1.2% (62), with nine in ten within about 6 and 4%, but one soft polar mode was 30% too low."}, "notes": ["The force constants are from frozen waves at 6 distinct wavevectors, on a superlattice that is at least 13 Å across.", "The LO–TO splitting is from Born charges and ε∞ found by perturbation theory with r²SCAN.", "The optical frequencies at Γ are without the shift of the longitudinal modes.", "The sums over the modes are given whether or not the crystal survives to each temperature, and leave out anharmonicity and thermal expansion.", "An instability between the calculated wavevectors could be missed, as could a weak one to a uniform strain.", "The Debye temperature is that of a Debye spectrum with the same mean frequency, and can lie far from the usual one, which rests on the sound waves.", "The dispersion's lines are in the reciprocal axes of the conventional cell, and run from Γ up to the wave that doubles the primitive cell. A point with * is interpolated, which is least sure for the lowest branches, and can make a real mode imaginary. At ζ = 0 the longitudinal modes have their shift for that direction.", "Wavevectors q are in the reciprocal axes of the conventional cell.", "The values leave out spin–orbit coupling.", "The remaining notes are on the crystal's structure and ground state.", "The gap in r²SCAN+rVV10 is typically 20 to 30% too narrow, by our tests."], "values": {"has_imaginary_modes": false, "highest_frequency_cm-1": 531, "optical_frequencies_at_gamma_cm-1": [21, 23, 32, 33, 34, 34, 36, 41, 41, 48, 49, 50, 50, 53, 56, 60, 63, 64, 67, 67, 71, 73, 75, 75, 80, 90, 91, 96, 100, 137, 154, 175, 179, 242, 253, 267, 316, 412, 415, 456, 461, 482, 485, 500, 514], "highest_longitudinal_frequency_at_gamma_cm-1": 531, "frequencies_at_zone_boundary_cm-1": {"q = (1, 0, 0)": [12, 15, 21, 22, 27, 28, 31, 38, 39, 42, 44, 44, 48, 50, 50, 51, 55, 56, 58, 61, 63, 66, 67, 73, 78, 79, 80, 82, 83, 87, 104, 112, 121, 131, 183, 192, 238, 258, 265, 319, 413, 414, 431, 453, 501, 505, 515, 530], "q = (0, 0, 1/2)": [16, 16, 20, 20, 30, 30, 34, 34, 36, 36, 45, 45, 51, 51, 53, 53, 54, 54, 58, 58, 66, 66, 69, 69, 71, 71, 81, 81, 90, 90, 97, 97, 148, 148, 176, 176, 248, 248, 305, 305, 413, 413, 460, 460, 480, 480, 509, 509], "q = (1/2, 1/2, 0)": [21, 21, 22, 27, 32, 35, 36, 37, 41, 42, 43, 43, 48, 49, 51, 53, 56, 58, 58, 62, 64, 67, 69, 69, 72, 76, 89, 92, 95, 99, 100, 108, 116, 124, 181, 182, 242, 247, 294, 298, 436, 448, 463, 470, 480, 490, 492, 502], "q = (1/2, 1/2, 1/2)": [23, 24, 27, 29, 30, 38, 40, 40, 41, 45, 46, 47, 47, 50, 51, 52, 52, 54, 56, 61, 62, 63, 70, 72, 73, 80, 91, 91, 96, 97, 99, 108, 115, 125, 179, 185, 262, 272, 277, 280, 446, 450, 457, 457, 479, 490, 491, 500], "q = (1, 0, 1/2)": [24, 24, 28, 28, 29, 29, 37, 37, 39, 39, 43, 43, 48, 48, 51, 51, 56, 56, 61, 61, 64, 64, 70, 70, 78, 78, 82, 82, 83, 83, 105, 105, 129, 129, 188, 188, 239, 239, 304, 304, 411, 411, 442, 442, 500, 500, 515, 515]}, "dispersion_cm-1": {"(ζ, 0, 0)": {"ζ = 0": [0, 0, 0, 21, 23, 32, 33, 33, 34, 36, 41, 42, 48, 49, 50, 50, 53, 56, 60, 63, 64, 67, 67, 71, 73, 75, 78, 80, 90, 91, 96, 108, 137, 154, 175, 179, 242, 259, 267, 316, 412, 415, 456, 461, 485, 500, 514, 530], "ζ = 1/2*": [7, 8, 23, 25, 29, 30, 33, 34, 35, 39, 42, 42, 46, 48, 49, 52, 53, 55, 56, 60, 63, 67, 70, 72, 76, 77, 78, 83, 83, 87, 101, 110, 130, 141, 181, 185, 240, 262, 263, 318, 412, 415, 441, 457, 497, 502, 515, 530], "ζ = 1": [12, 15, 21, 22, 27, 28, 31, 38, 39, 42, 44, 44, 48, 50, 50, 51, 55, 56, 58, 61, 63, 66, 67, 73, 78, 79, 80, 82, 83, 87, 104, 112, 121, 131, 183, 192, 238, 258, 265, 319, 413, 414, 431, 453, 501, 505, 515, 530]}, "(0, ζ, 0)": {"ζ = 0": [0, 0, 0, 21, 23, 32, 33, 34, 35, 36, 41, 41, 48, 49, 50, 50, 53, 56, 60, 63, 67, 67, 71, 73, 75, 75, 80, 83, 91, 95, 96, 100, 137, 154, 175, 179, 242, 253, 268, 316, 412, 415, 456, 461, 482, 485, 514, 526], "ζ = 1/2*": [18, 23, 24, 28, 31, 32, 33, 37, 40, 42, 45, 45, 46, 48, 51, 55, 55, 59, 61, 62, 64, 67, 69, 69, 72, 77, 89, 91, 93, 98, 100, 107, 117, 125, 179, 184, 241, 248, 294, 298, 437, 447, 460, 474, 479, 490, 493, 501], "ζ = 1": [12, 15, 21, 22, 27, 28, 31, 38, 39, 42, 44, 44, 48, 50, 50, 51, 55, 56, 58, 61, 63, 66, 67, 73, 78, 79, 80, 82, 83, 87, 104, 112, 121, 131, 183, 192, 238, 258, 265, 319, 413, 414, 431, 453, 501, 505, 515, 530]}, "(0, 0, ζ)": {"ζ = 0": [0, 0, 0, 21, 23, 32, 33, 33, 34, 36, 41, 45, 48, 49, 50, 53, 56, 60, 63, 64, 66, 67, 67, 71, 73, 75, 77, 80, 90, 91, 96, 100, 143, 154, 175, 179, 242, 267, 282, 316, 412, 416, 456, 461, 482, 485, 500, 514], "ζ = 1/4*": [9, 10, 21, 23, 25, 32, 33, 34, 35, 37, 37, 47, 47, 48, 52, 54, 57, 60, 60, 61, 62, 67, 69, 70, 72, 73, 78, 83, 89, 91, 96, 99, 145, 152, 175, 178, 241, 260, 291, 314, 412, 415, 457, 461, 481, 483, 503, 513], "ζ = 1/2": [16, 16, 20, 20, 30, 30, 34, 34, 36, 36, 45, 45, 51, 51, 53, 53, 54, 54, 58, 58, 66, 66, 69, 69, 71, 71, 81, 81, 90, 90, 97, 97, 148, 148, 176, 176, 248, 248, 305, 305, 413, 413, 460, 460, 480, 480, 509, 509]}}, "density_of_states": {"bin_width_cm-1": 40, "percent_of_modes": [19, 36, 13, 3, 4, 1, 5, 3, 0, 0, 3, 5, 8, 0]}, "mean_frequency_cm-1": 152, "mean_frequency_by_element_cm-1": {"Hg": 78, "O": 386, "I": 64}, "debye_temperature_of_the_mean_frequency_K": 291, "widest_gap_cm-1": 91, "branch_groups": [{"branches": 34, "range_cm-1": [0, 154], "kinetic_energy_percent": {"Hg": 63, "I": 35}}, {"branches": 2, "range_cm-1": [175, 192], "kinetic_energy_percent": {"Hg": 89, "O": 11}}, {"branches": 4, "range_cm-1": [234, 319], "kinetic_energy_percent": {"O": 91}}, {"branches": 8, "range_cm-1": [410, 531], "kinetic_energy_percent": {"O": 95}}], "zero_point_energy_meV_per_atom": 28.2, "vibrational_free_energy_meV_per_atom": {"50 K": 26, "100 K": 16, "200 K": -16, "298 K": -58, "600 K": -231, "1000 K": -519}, "vibrational_entropy_J_per_K_mol_atoms": {"50 K": 12.3, "100 K": 23.4, "200 K": 37.1, "298 K": 46.0, "600 K": 62.7, "1000 K": 75.2}, "isochoric_heat_capacity_J_per_K_mol_atoms": {"50 K": 13.8, "100 K": 17.9, "200 K": 21.5, "298 K": 23.0, "600 K": 24.4, "1000 K": 24.7}, "isochoric_specific_heat_at_298_K_J_per_g_K": 0.169, "mean_on_site_force_constant_N_per_m": {"Hg": 134, "O": 154, "I": 37}, "rms_displacement_along_one_axis_at_298_K_Å": {"Hg": 0.153, "O": 0.134, "I": 0.165}, "rms_displacement_along_one_axis_at_0_K_Å": {"Hg": 0.042, "O": 0.06, "I": 0.05}, "rms_displacement_by_axis_at_298_K_Å": {"Hg": {"a": 0.128, "b": 0.153, "c": 0.174}, "O": {"a": 0.116, "b": 0.128, "c": 0.154}, "I": {"a": 0.144, "b": 0.168, "c": 0.176}}}, "structure": {"cell": {"a": 17.798, "b": 6.985, "c": 6.619, "beta": 101.97}, "sites": [["Hg", "8f", 0.0735, 0.161, 0.2772], ["Hg", "8f", 0.2477, 0.0978, 0.7251], ["O", "8f", 0.1966, 0.1453, 0.3359], ["I", "8f", 0.1115, 0.3293, 0.8157]], "relaxed_in": "r²SCAN+rVV10", "starting_structure": "a measured one from the Crystallography Open Database"}, "ground_state": {"method": "r²SCAN+rVV10", "program": "dft", "energy_above_hull_meV_per_atom": 0, "magnetic_order": "none"}, "notes_on_the_results": {"notes": ["The zone's boundary is listed only where a wave doubles the cell. The softest mode there has 71% of its kinetic energy on Hg and 24% on I, and moves the atoms mostly along c.", "The remaining notes are on the crystal's structure and ground state.", "An estimate puts this formula's other structure higher. It rests on a stored DFT result in the DFT code's r²SCAN+D4, shifted by a fit to the scale of the DFT code's r²SCAN+rVV10. Only the shift depends on a structure that a learned potential relaxed."]}, "run_times": {"this_property": ["r²SCAN+rVV10 single point, 109 runs: from 10 s (16 atoms, 72 k-points) to 2.0 min (32 atoms, 36 k-points) on 16 vCPUs, summing to 1.7 h.", "r²SCAN DFPT permittivity and Born charges with their ground state (16 atoms, 60 k-points, further k-points of its own for the field's response): 1.9 min on 16 vCPUs (Intel Xeon).", "phonopy, phonon spectrum and thermal properties from given force constants (16 atoms): 10 s on 4 vCPUs (Intel Xeon).", "phonopy, phonon density of states from given force constants (16 atoms): 4 s on 4 vCPUs (Intel Xeon).", "phonopy, phonon dispersion from given force constants (16 atoms): 1 s on 4 vCPUs (Intel Xeon).", "Together these used 28 vCPU-hours."]}}